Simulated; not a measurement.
{"formula": "SrCuScS3", "space_group": "Cmcm", "property": "band gap under pressure", "method": {"name": "r²SCAN, from cells of slightly less and more volume with the shape and atoms relaxed, at 0 K", "program": "dft", "known_error": "In our tests of r²SCAN on nine mostly stiff crystals without moments, the gap's dE/d ln V was on average 1.0 eV from the measured one and its dE/dP 7 meV per GPa, though a soft crystal's error per GPa can be many times that."}, "notes": ["The remaining notes are on the crystal's structure and ground state.", "r²SCAN puts Cu's and Ag's filled d levels too high, so such a compound's gap is typically 0.6 to 1.1 eV too narrow, and can close."], "caution": "Some of these results are doubtful; see the notes after them.", "values": {"gap_slope_with_pressure_meV_per_GPa": -11.4, "gap_slope_with_log_volume_eV": 0.75, "least_direct_gap_slope_with_log_volume_eV": -0.1, "hydrostatic_bulk_modulus_GPa": 66.3}, "structure": {"cell": {"a": 3.827, "b": 12.906, "c": 9.744}, "sites": [["Sr", "4c", 0, 0.2522, 0.25], ["Cu", "4c", 0, 0.5292, 0.25], ["Sc", "4a", 0, 0, 0], ["S", "4c", 0, 0.9275, 0.25], ["S", "8f", 0, 0.3679, 0.5587]], "relaxed_in": "r²SCAN", "starting_structure": "a calculated one, made by putting other elements into a structure from the Materials Project or the Crystallography Open Database and relaxing it with the learned potential PET-OMat"}, "ground_state": {"method": "r²SCAN", "program": "dft", "energy_above_hull_meV_per_atom": 0, "band_gap_eV": 1.16, "magnetic_order": "none"}, "notes_on_the_results": {"notes": ["With 2% less and more volume (steps of 0.02 in ln V), and the shape and atoms relaxed, the pressure changes by +1.39 and −1.26 GPa, which is a bulk modulus of 66.3 GPa. Each 1% of volume changes a by 0.26%, b by 0.40% and c by 0.34%.", "The r²SCAN gap changes by −16 meV when squeezed and by +14 meV when stretched, so dE/d ln V is 0.75 eV and dE/dP is −11.4 meV per GPa.", "The least direct gap changes by +1 meV when squeezed and by −3 meV when stretched, so its dE/d ln V is −0.10 eV and its dE/dP is 1.6 meV per GPa. The two sides differ, so that slope is rough.", "A slope of under 1 eV in the volume is within the method's error, so even its sign is unsure."]}, "run_times": {"this_property": ["r²SCAN relaxation in a fixed cell, 6 runs (12 atoms, 160 k-points): from 8 s (2 steps) to 16 s (3 steps) on 16 vCPUs (AMD EPYC), summing to 70 s.", "r²SCAN single point with band energies, 3 runs (12 atoms, 48 k-points, bands at 28 k-points): 17 to 18 s each on 4 vCPUs (AMD EPYC), summing to 53 s.", "Together these used 22 vCPU-minutes."]}}